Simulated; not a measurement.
{"property": "XPS core-level shifts at a defect", "host": "α-Al₂O₃", "formula": "Al2O3", "space_group": "R-3c", "defect": "C on a site of Al next to a vacancy of O", "symbol": "C_Al–v_O(+1)", "charge": 1, "series": ["Core-level shifts of C in α-Al₂O₃", "Core-level shifts of the host's atoms around a guest on a site of Al next to a vacancy of O in α-Al₂O₃"], "method": "Every value is calculated by DFT, and not measured, in the plane-wave PAW program VASP 6.6.1. The cell has 190 sites, on a lattice from r²SCAN in our DFT code, with one mean-value k-point, a cutoff of 410 eV and the PAW files Al_GW, C and O. The start is the lowest state of this charge in an earlier search of many sites, shapes and spins, in r²SCAN and HSE06. Its relaxation is in the meta-GGA r²SCAN, as a closed shell. That state's bonds, charges and core levels are used to choose at most three atoms, within 5.5 Å of the defect. On that structure, r²SCAN, the screened hybrid HSE06 and the GGA PBEsol give each one's binding energy as the difference of two total energies (ΔSCF), without and with a whole core hole. Its electron leaves the cell, the valence electrons relax, and the atoms and the other core electrons are held. The hole has no spin, and there is no spin–orbit coupling. Such an energy holds a constant of the PAW file, so only its shift is given, from a reference in the same supercell. Our own code aligns each cell with the perfect one by its far atoms' core levels, and takes out the potential of a charged defect's images, as Kumagai and Oba's point charges (Phys. Rev. B 89, 195205) in the crystal's calculated static permittivity. Bader charges are from critic2, with the smooth valence density summed in the whole density's basins, so they can differ from all-electron ones. The warm-ups start from neutral atoms' density, which in a charged cell draws a harmless warning from VASP's mixer (BRMIX).", "definitions": "A positive shift is to a higher binding energy. It's that between two peaks of one sample, with one Fermi level, in the limit of few defects. A defect that moves the Fermi level also moves all the peaks together, which isn't counted. A charged defect's own potential is counted, with no screening by free carriers or by a nearby defect of the other sign. The initial-state part is from the Kohn–Sham core level in the ground state, and the screening part is the rest, which is negative where the electrons screen the hole better than at the reference. The final state is the one that an SCF with a closed shell reached, and there are no satellites, widths or intensities. Few atoms lie beside a dilute defect, so a shift doesn't show that its peak could be seen. A small v is a vacancy.", "lab_check": "This method missed its lab check, whose mark was a mean miss of 25%. On 36 shifts of a host's atom with one or two known bonds changed, r²SCAN's mean miss was 0.63 eV, or 56% of the measured shifts' mean size (59% in HSE06 and 52% in PBEsol). Of the 34 that were measured at 0.3 eV or more, it gave 33 the right sign and 1 almost no shift, but it gave the smaller shift of Si–H in silicon the wrong sign. All are lines of O, C, Si, Ge or As, so no metal's line was checked, and none was measured at a lone defect in a bulk crystal. They are of the same bond at a surface, at an interface or in a film, where its strain, screening and charge differ. Our shift was too large in 13 of the 14 where our defect was charged (mostly O–H), and too small in 15 of the 22 where it was neutral. On 6 shifts between two forms of a guest, mostly in heavily doped or implanted samples, r²SCAN's mean miss was 2.55 eV (89%), with every sign right. Most of that miss is from two shifts in SiO₂ between forms of opposite charge, which it made about 2.5 times too large.", "known_error": "In our tests in r²SCAN, a cell about twice as large moved 35 shifts at 16 charged defects by a mean 0.02 eV (1.5% of their mean size) and at most 0.08, and 12 shifts at 6 neutral ones by a mean 0.04 eV (6%) and at most 0.15, at a deep defect in silicon. A cutoff of 600 eV with harder PAW files for the light elements moved 20 shifts by a mean 0.01 eV (0.7%). Like atoms' core levels in the perfect cells differ by up to 0.04 eV, and mostly by under 0.01, so a shift of under 0.1 eV means little. Searching 61 defects again, with three times the random moves, found a lower state at 7 of their 183 stable charges (4%).", "notes": ["In our tests on a few gas molecules, the frozen core of this PAW file for Al put two Al 2p shifts a mean 0.15 eV (12%) off all-electron ΔSCF's in PySCF."], "lines": [{"line": "C 1s", "atom": "C1", "which": "the defect's own C", "neighbours_in_r²SCAN": "2 O at 1.34 to 1.35 Å", "Bader_charge_in_r²SCAN_e": 1.12, "against": "the line of C_Al(+1) in the same crystal", "note": "With the hole in the reference the lowest empty level lies only 0.16 eV in r²SCAN and 0.14 eV in PBEsol above the highest filled one, at this k-point. So some charge may have fallen towards that hole, or another final state may lie close by, and this shift is less sure.", "shift_eV": {"r²SCAN": -3.35, "HSE06": -3.33, "PBEsol": -3.06}, "agreement_between_methods": "The three methods agree on the sign. They span 0.29 eV, or 9% of their mean size.", "parts_in_r²SCAN_eV": {"initial_state": -2.85, "screening": -0.5}, "alignment_and_images_included_in_r²SCAN_eV": -0.05, "reference_sites_in_r²SCAN": [{"neighbours": "3 O at 1.30 Å", "Bader_charge_e": 2.31}]}, {"line": "O 1s", "atom": "O2", "which": "the O whose bonds the defect changes most, or one of several such, which is on or near a site of its own, 1.3 Å from the nearest part of the defect", "neighbours_in_r²SCAN": "1 C at 1.34 Å and 2 Al at 1.96 to 2.24 Å", "Bader_charge_in_r²SCAN_e": -1.42, "against": "the line of O in the perfect crystal", "shift_eV": {"r²SCAN": 1.97, "HSE06": 1.99, "PBEsol": 1.94}, "agreement_between_methods": "The three methods agree on the sign. They span 0.05 eV, or 3% of their mean size.", "parts_in_r²SCAN_eV": {"initial_state": 2.37, "screening": -0.4}, "alignment_and_images_included_in_r²SCAN_eV": 0.24, "reference_sites_in_r²SCAN": [{"neighbours": "4 Al at 1.86 to 1.97 Å", "Bader_charge_e": -1.67}]}, {"line": "Al 2p", "atom": "Al4", "which": "the Al whose bonds the defect changes most, or one of several such, which is on or near a site of its own, 2.0 Å from the nearest part of the defect", "neighbours_in_r²SCAN": "5 O at 1.81 to 1.94 Å", "Bader_charge_in_r²SCAN_e": 2.48, "against": "the line of Al in the perfect crystal", "shift_eV": {"r²SCAN": 0.77, "HSE06": 0.83, "PBEsol": 0.71}, "agreement_between_methods": "The three methods agree on the sign. They span 0.12 eV, or 16% of their mean size.", "parts_in_r²SCAN_eV": {"initial_state": 0.89, "screening": -0.12}, "alignment_and_images_included_in_r²SCAN_eV": 0.24, "reference_sites_in_r²SCAN": [{"neighbours": "6 O at 1.86 to 1.97 Å", "Bader_charge_e": 2.51}]}], "structure_in_r²SCAN": {"shape": "One C lies 0.88 Å from a 6-fold site of Al, with 2 O at 1.34 to 1.35 Å. A 4-fold site of O is empty, 1.62 Å from the C.", "largest_force_eV_per_Å": 0.02, "triplet_above_the_closed_shell_at_this_structure_and_k_point_eV": 2.47, "nearest_and_most_shifted_atoms": {"columns": "atom, x, y and z (Å from the defect's middle), Bader charge (e), and initial-state shift (eV; Al 2p, C 1s and O 1s) from its own site in the perfect crystal, or for one of the defect's own atoms from its reference", "rows": ["C1 -0.453 0.674 0.017 +1.12 -2.85", "O2 -1.787 0.732 0.047 -1.42 +2.37", "O3 0.132 1.891 0.073 -1.42 +2.37", "Al4 -0.559 -2.149 0.935 +2.48 +0.89", "Al5 1.950 -0.599 -1.475 +2.49 +0.29", "Al6 2.019 -0.671 1.400 +2.49 +0.67", "O7 2.538 -1.865 0.000 -1.68 +0.74", "O8 2.567 0.551 -0.014 -1.68 +0.76", "O9 0.958 -2.007 2.097 -1.68 +0.86", "O10 1.155 -2.119 -2.139 -1.68 +0.38", "O11 1.190 0.767 2.172 -1.67 +0.62", "O12 -1.211 -0.798 2.166 -1.67 +0.72", "O13 1.079 0.682 -2.290 -1.64 -0.82", "O14 -1.241 -0.635 -2.286 -1.64 -0.89", "O15 -1.384 2.108 2.200 -1.67 +0.46", "O16 -1.235 2.052 -2.300 -1.64 -0.98"]}, "references": {"C_Al(+1)": "One C lies 0.86 Å from a 6-fold site of Al, with 3 O at 1.30 Å."}, "primitive_cell_Å": ["-4.7596 0.0000 0.0000", "2.3798 -4.1219 0.0000", "-2.3798 1.3740 4.3321"], "supercell_matrix": [[-2, -3, -1], [0, 2, -1], [3, 0, -1]], "nearest_image_Å": 12.7}, "run_times": ["r²SCAN relaxation in VASP, with core levels and a triplet's single point, 2 runs (189 to 190 atoms): 534 to 694 s each on 16 vCPUs (AMD EPYC).", "r²SCAN relaxation of the perfect cell in VASP, with core levels and Bader charges (190 atoms): 284 s on 16 vCPUs (AMD EPYC).", "r²SCAN single point in VASP, and its Bader charges in critic2, 3 runs (189 to 190 atoms): 224 to 246 s each on 16 vCPUs (AMD EPYC).", "r²SCAN single points without a core hole and with each, in VASP, from a semilocal warm-up, 4 runs (189 to 190 atoms): 305 to 688 s each on 16 vCPUs (AMD EPYC, Intel Xeon).", "HSE06 single point without a core hole, in VASP, from a semilocal warm-up, 3 runs (189 to 190 atoms): 874 to 1,161 s each on 16 vCPUs (AMD EPYC, Intel Xeon).", "HSE06 single point with a core hole, in VASP, from a semilocal warm-up, 6 runs (189 to 190 atoms): 1,090 to 1,529 s each on 16 vCPUs (AMD EPYC, Intel Xeon).", "PBEsol single points without a core hole and with each, in VASP, from a semilocal warm-up, 4 runs (189 to 190 atoms): 150 to 315 s each on 16 vCPUs (AMD EPYC).", "PBEsol single point without a core hole, in VASP, from a semilocal warm-up (190 atoms): 63 s on 16 vCPUs (Intel Xeon)."]}